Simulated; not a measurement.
{"formula": "K2In2RuO6", "space_group": "C2/m", "property": "effective masses", "method": {"name": "r²SCAN without spin–orbit coupling or phonons, as the bare bands' conductivity masses, averaged over each edge's carriers at 300 K", "program": "The DFT code and BoltzTraP2 26.3.1", "known_error": "We have no test on magnets, whose masses depend strongly on the functional."}, "notes": ["A carrier's mass is the harmonic mean over directions.", "The distance to the next band is the least at one k-point, among the states within 0.1 eV of the edge.", "The masses are averaged over magnetic domains.", "A density-of-states mass is that of one band with both spins which would hold as many carriers.", "Spin–orbit coupling on its heavy atoms can change the masses markedly.", "The moments are held in their order, which a real crystal may have lost at 300 K. Another order, even of nearly the same energy, can halve or double a heavy mass.", "Values are capped at 50 mₑ. A heavier mass is only rough, and the interpolation's noise can make it far too light.", "Coordinates of k are in the reciprocal axes of the conventional cell.", "The remaining notes are on the crystal's structure and ground state.", "r²SCAN can choose the wrong magnetic order, or give one to a crystal that really has none."], "caution": "Some of these results are doubtful; see the notes after them.", "structure": {"cell": {"a": 5.615, "b": 9.552, "c": 6.437, "beta": 106.62}, "sites": [["K", "4g", 0, 0.1677, 0], ["In", "4h", 0, 0.3356, 0.5], ["Ru", "2c", 0, 0, 0.5], ["O", "4i", 0.2516, 0, 0.326], ["O", "8j", 0.2113, 0.1556, 0.6725]], "relaxed_in": "r²SCAN", "starting_structure": "a calculated one from the Alexandria database"}, "values": {"electron_mass_mₑ": 1.2, "electron_masses_by_direction_mₑ": {"along a": 0.75, "along b": 0.89, "normal to the ab plane": "over 50"}, "electron_density_of_states_mass_mₑ": 2.3, "effective_density_of_conduction_states_at_300_K_per_cm3": 8.7e+19, "conduction_bottom_at": "near k = (0.27, 0.75, −0.28)", "distance_to_the_next_conduction_band_of_its_spin_eV": 0.49, "distance_to_the_conduction_bottom_of_the_other_spin_eV": 1.51, "hole_mass_mₑ": 1.7, "hole_masses_by_direction_mₑ": {"along a": 0.88, "along b": 1.6, "normal to the ab plane": "over 50"}, "hole_density_of_states_mass_mₑ": 4.6, "effective_density_of_valence_states_at_300_K_per_cm3": 2.5e+20, "valence_top_at": "near k = (0.24, 0.16, 0.17)", "distance_to_the_next_valence_band_of_its_spin_eV": 1.81, "distance_to_the_valence_top_of_the_other_spin_eV": 0.69}, "ground_state": {"method": "r²SCAN", "program": "dft", "energy_above_hull_meV_per_atom": 32, "magnetic_order": "ferromagnetic", "kind_of_order_is_decided_in_this_method": false}, "notes_on_the_results": {"notes": ["Electrons, whose edge lies at a point near k = (0.27, 0.75, −0.28): 0.75 mₑ along a, 0.89 along b and 85 normal to the ab plane, with a harmonic mean of 1.22. Their density-of-states mass, that of one band with both spins which would hold as many carriers as all their valleys do, is 2.29 mₑ. At the edge's own wavevector, the next band of its spin lies 0.65 eV higher. Among the states within 0.1 eV of the edge, that vertical distance falls to about 0.49 eV. The other spin's edge lies about 1.51 eV higher.", "Holes, whose edge lies at a point near k = (0.24, 0.16, 0.17): 0.88 mₑ along a, 1.55 along b and 71 normal to the ab plane, with a harmonic mean of 1.67. Their density-of-states mass, that of one band with both spins which would hold as many carriers as all their valleys do, is 4.61 mₑ. At the edge's own wavevector, the next band of its spin lies 2.01 eV lower. Among the states within 0.1 eV of the edge, that vertical distance falls to about 1.81 eV. The other spin's edge lies about 0.69 eV lower.", "HSE06 puts the conduction bottom at Γ, so the electrons' masses may differ from these.", "HSE06 puts the valence top near k = (0.3, 0.85, −0.1), so the holes' masses may differ from these.", "The gap of these bands, 0.27 eV, is well under HSE06's, 1.90, but HSE06 can overstate the gaps of such compounds, so either may be the nearer.", "The real crystal may be a metal, without these band edges.", "The remaining notes are on the crystal's structure and ground state.", "The magnetic order is undecided, since an order that lay near or below parallel spins in rougher runs has no final run on this structure.", "The gap depends on the magnetic order: on the k-points of the final runs in r²SCAN, an order with opposed spins at +10.2 meV per Ru has a gap about 0.4 eV wider than the given order's.", "A distortion to a lower symmetry strains the crystal by up to 0.9% and shifts atoms by up to 0.02 Å, which is averaged out in the structure that is given.", "Without a U, the gap in r²SCAN of a compound with moments on an open d shell can be several times too narrow.", "The ground state leaves out spin–orbit coupling, which is strong on Ru, and can change or remove the moments, and with them the order and any gap."]}, "run_times": {"this_property": ["r²SCAN single point with band energies, 6 runs (11 atoms, 245 k-points, spin-polarised): from 15 s (bands at 296 k-points) to 47 s (bands at 196 k-points) on 16 vCPUs, summing to 2.7 min.", "BoltzTraP2, band interpolation and Boltzmann transport (11 atoms, 3 bands, 722 irreducible k-points): 11 s on 4 vCPUs (AMD EPYC).", "Together these used 44 vCPU-minutes."]}}